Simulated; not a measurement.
{"formula": "C20H36N6NiS2", "space_group": "P-1", "property": "effective masses", "method": {"name": "r²SCAN+rVV10 without spin–orbit coupling or phonons, as the bare bands' conductivity masses, averaged over each edge's carriers at 300 K", "program": "The DFT code and BoltzTraP2 26.3.1"}, "notes": ["A carrier's mass is the harmonic mean over directions.", "The distance to the next band is the least at one k-point, among the states within 0.1 eV of the edge.", "A density-of-states mass gives the effective density of states at 300 K, and can lie under the conductivity mass where a band isn't parabolic.", "Values are capped at 50 mₑ. A heavier mass is only rough, and the interpolation's noise can make it far too light.", "Coordinates of k are in the reciprocal axes of the conventional cell.", "The remaining notes are on the crystal's structure and ground state.", "In a crystal of molecules, the gap in r²SCAN+rVV10 was typically 35 to 45% narrower than by G₀W₀ in our tests."], "values": {"electron_mass_mₑ": "over 50", "electron_masses_by_direction_mₑ": {"at 3° from c": 34, "at 3° from the normal to the ac plane": "over 50", "normal to the bc plane": "over 50"}, "electron_density_of_states_mass_mₑ": 18, "effective_density_of_conduction_states_at_300_K_per_cm3": 2e+21, "conduction_bottom_at": "zone-boundary point k = (0, 0, 0.5)", "distance_to_the_next_conduction_band_eV": 0.4, "hole_mass_mₑ": 29, "hole_masses_by_direction_mₑ": {"at 11° from b": 16, "at 11° from [1−11]": 30, "at 21° from [10−1]": "over 50"}, "hole_density_of_states_mass_mₑ": 18, "effective_density_of_valence_states_at_300_K_per_cm3": 1.9e+21, "valence_top_at": "near k = (−0.26, 0.17, 0.29)", "distance_to_the_next_valence_band_eV": 0.0}, "structure": {"cell": {"a": 7.205, "b": 7.875, "c": 10.198, "alpha": 70.18, "beta": 86.53, "gamma": 89.63}, "sites": [["N", "2i", 0.0057, 0.979, 0.1939], ["N", "2i", 0.2235, 0.8705, 0.0011], ["N", "2i", 0.2599, 0.251, 0.2202], ["H", "2i", 0.0187, 0.3573, 0.8178], ["H", "2i", 0.0585, 0.1981, 0.5141], ["H", "2i", 0.0303, 0.6501, 0.8922], ["H", "2i", 0.0712, 0.5249, 0.3452], ["H", "2i", 0.0911, 0.0849, 0.1938], ["H", "2i", 0.1475, 0.3725, 0.6597], ["H", "2i", 0.1447, 0.9438, 0.44], ["H", "2i", 0.1652, 0.7069, 0.5035], ["H", "2i", 0.1782, 0.9532, 0.6603], ["H", "2i", 0.2244, 0.6205, 0.7875], ["H", "2i", 0.232, 0.5443, 0.9721], ["H", "2i", 0.2671, 0.1097, 0.7304], ["H", "2i", 0.3626, 0.9369, 0.2484], ["H", "2i", 0.3615, 0.7003, 0.3154], ["H", "2i", 0.4135, 0.8333, 0.8459], ["H", "2i", 0.3961, 0.2863, 0.8359], ["H", "2i", 0.4167, 0.2425, 0.0177], ["H", "2i", 0.4741, 0.5672, 0.1089], ["Ni", "1a", 0, 0, 0], ["C", "2i", 0.0083, 0.3573, 0.7115], ["C", "2i", 0.0833, 0.8177, 0.4394], ["C", "2i", 0.0903, 0.8123, 0.2907], ["C", "2i", 0.1819, 0.6507, 0.8818], ["C", "2i", 0.1829, 0.9871, 0.7553], ["C", "2i", 0.2638, 0.834, 0.8688], ["C", "2i", 0.2945, 0.8157, 0.2419], ["C", "2i", 0.3357, 0.8068, 0.0997], ["C", "2i", 0.3357, 0.2819, 0.3095], ["C", "2i", 0.4896, 0.29, 0.9149], ["S", "2i", 0.4409, 0.3277, 0.4303]], "relaxed_in": "r²SCAN+rVV10", "starting_structure": "a measured one from the Crystallography Open Database"}, "ground_state": {"method": "r²SCAN+rVV10", "program": "dft", "energy_above_hull_meV_per_atom": 119, "magnetic_order": "none"}, "notes_on_the_results": {"notes": ["The conduction band comes within 0.02 eV of its bottom at the zone-boundary point k = (0.5, 0, 0.5) too.", "Electrons, whose edge lies at the zone-boundary point k = (0, 0, 0.5): 33.6 mₑ at 3° from c, 330 at 3° from the normal to the ac plane and 790 normal to the bc plane, with a harmonic mean of 88. Their band comes within 0.02 eV of that edge at the zone-boundary point k = (0.5, 0, 0.5), where the gap counts as direct. Their density-of-states mass, with all bands and valleys, is 18.3 mₑ. At the edge's own wavevector, the next band lies 0.73 eV higher. Among the states within 0.1 eV of the edge, that vertical distance falls to about 0.40 eV.", "The valence band comes within 0.02 eV of its top at the zone-boundary point k = (0.5, 0, 0.5) too.", "Holes, whose edge lies at a point near k = (−0.26, 0.17, 0.29): 15.9 mₑ at 11° from b, 29.6 at 11° from [1−11] and 190 at 21° from [10−1], with a harmonic mean of 29.4. Their band comes within 0.02 eV of that edge at the zone-boundary point k = (0.5, 0, 0.5), where the gap counts as direct. Their density-of-states mass, with all bands and valleys, is 17.8 mₑ. At the edge's own wavevector, the next band lies 0.07 eV lower. Among the states within 0.1 eV of the edge, that vertical distance falls to zero."], "on_the_method": {"known_error": "We have no test on crystals of molecules or on bands as narrow as its electrons' and holes', whose masses depend strongly on the functional, and whose real carriers often hop as small polarons."}}, "run_times": {"this_property": ["r²SCAN+rVV10 single point with band energies, 6 runs (65 atoms, 24 k-points): from 10 s (bands at 7 k-points) to 49 s (bands at 320 k-points) on 16 vCPUs (AMD EPYC), summing to 2.9 min.", "BoltzTraP2, band interpolation and Boltzmann transport (65 atoms, 8 bands, 279 irreducible k-points): 6 s on 4 vCPUs (AMD EPYC).", "Together these used 47 vCPU-minutes."]}}